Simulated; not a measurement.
{"fragment": "SiI3N(CH3)2", "formula": "SiC2H6NI3", "face": "NbSi₂(10-12)", "about": "Part of a network of reactions for the thermal atomic layer deposition of NbSi2 on itself. The slab was cut from the crystal at rev-vdW-DF2's lattice (a = 4.810, c = 6.607 Å), and is 7.6 Å thick, with its lowest 52% of atoms held and Si outermost. In rev-vdW-DF2 it had the lowest surface energy, by only 1 to 3%, of 24 endings of 6 low-index faces that aren't polar, each in its smallest cell, at chemical potentials midway between those of the film's equilibria with its two neighbouring solids. In rev-vdW-DF2's tests of this slab with Cl, CO and an adatom, a finer k-mesh than the energies' moved an energy of adsorption by up to 0.006 eV (0.5%), a wider cell (where the site was the same) by 0.01 eV (1.0%), and more held layers by 0.03 eV (2.5%), where the percentages are of those energies' mean size.", "method": "Plane-wave PAW DFT. rev-vdW-DF2 made the structures and vibrations, from starts that learned potentials proposed, and r²SCAN+rVV10, optB88-vdW and RPBE are single points on those structures. optB88-vdW is close kin to rev-vdW-DF2, so their agreement shows little, and RPBE has no dispersion, so it binds large fragments too weakly. A star marks what is adsorbed. Each fragment is alone in its cell on a clean face, where a film that grows is crowded and rough. Energies are electronic, with no zero-point energy unless they say so. The slab is Nb27Si60, with its lowest 45 atoms held, in a cell of 1.53 nm² by 27.5 Å, with a dipole correction. Its k-mesh is 2×2 shifted for structures and 3×3 shifted for energies, which are extrapolated from a Gaussian smearing of 0.2 eV. Each energy had a search for lower electronic states. rev-vdW-DF2's also tested for a magnet, and the other methods have spin only where it found one. Free molecules and solids were relaxed in rev-vdW-DF2 too, in cells and meshes of their own, and each method has one cutoff for them and the slab. Atoms count as bonded within 1.22 times the sum of their covalent radii plus 0.1 Å, and hollows of different stacking aren't told apart. Wavenumbers are with the slab held still, so by the reduced mass the stretch of a bond to one of its atoms is too low, by up to about half where that atom is much the lighter.", "search": "The learned potential PET-MAD relaxed 112 starts, which were made by bringing the free molecule down onto the face, so a form that lies behind a barrier isn't among them. It then tried 96 changes to the lowest. Another learned potential relaxed 144 more starts. DFT relaxed 5 of the proposed structures.", "known_errors": ["Against 9 binding energies of H, O and small molecules on Ru, Rh and Ir, derived from measurements, the mean absolute error was 0.33 eV (29% of the mean size) in rev-vdW-DF2, 0.49 (43%) in r²SCAN+rVV10, 0.33 (29%) in optB88-vdW and 0.29 (25%) in RPBE. In rev-vdW-DF2, all of them were too strong. RPBE's error is mostly that of NH₃ and two alkanes, which it binds too weakly or not at all. In rev-vdW-DF2, 7 differences between them of over 0.2 eV (0.61 on average) were 25% off, and 100% had the right sign. So rev-vdW-DF2 missed our pass mark (0.2 eV and 25%, with differences under 50% off and 85% right in sign). Trends between faces are barely tested. No measured case had a halogen, a precursor or a large ligand, or was on Mo or a compound.", "A random 75 early fragments were searched again, about three times as hard and from another seed. In rev-vdW-DF2 that found a state over 0.1 eV lower (3% of a mean formation energy) in 6 of them, by at most 0.8 eV. The larger ones among them had had about 50 to 65 starts on PET-MAD, where later ones have 112."], "first_starts_that_became_something_else_on_PET-MAD": {"SiI2N(CH3)2* + I*": 7}, "adsorption_energy_eV": {"reaction": "SiI3N(CH3)2(g) → SiI3N(CH3)2*", "rev-vdW-DF2": -1.09, "r²SCAN+rVV10": -1.03, "optB88-vdW": -1.1, "RPBE": 0.55, "range": "1.65 eV, 175% of their mean size (0.07 eV without RPBE)", "signs": "differ, but only by RPBE's"}, "formation_energy_eV": {"reaction": "2 CH4(g) + NH3(g) + SiH4(g) + 3 HI(g) → SiI3N(CH3)2* + 6 H2(g)", "rev-vdW-DF2": -1.75, "r²SCAN+rVV10": -1.56, "optB88-vdW": -1.87, "RPBE": 0.76, "range": "2.63 eV, 177% of their mean size (0.31 eV without RPBE)", "signs": "differ, but only by RPBE's"}, "desorption": {"about": "Whole, by detailed balance with an ideal gas, assuming that every collision sticks with no barrier, on 15 sites a nm². It may react sooner. The adsorbate's atoms vibrate harmonically on a rigid slab, with imaginary modes and those under 50 cm⁻¹ raised to that, which understates the entropy of what is loosely bound.", "°C": [200, 300, 400], "rev-vdW-DF2_zero_point_change_on_adsorbing_eV": 0.02, "free_energy_of_adsorption_at_10_Pa_eV": {"rev-vdW-DF2": [0.43, 0.74, 1.04], "r²SCAN+rVV10": [0.49, 0.79, 1.1], "optB88-vdW": [0.42, 0.72, 1.03]}, "log10_rate_constant_per_s": {"rev-vdW-DF2": [8.2, 10.0, 11.3], "r²SCAN+rVV10": [8.8, 10.5, 11.7], "optB88-vdW": [8.0, 9.9, 11.2], "range": [0.8, 0.6, 0.5]}, "unbound_at_this_structure_or_too_weakly_bound_for_a_rate_in": ["RPBE"]}, "in_rev-vdW-DF2": {"bonded": "N to 1 Si; I to 1 Nb and 1 Si", "bonds_to_the_slab_Å": {"N5–Si(s)": [2.3], "I11–Nb(s)": [2.94], "I11–Si(s)": [3.07]}, "own_bonds_Å": {"C1–N5": 1.49, "N5–C6": 1.49, "N5–Si10": 1.82, "Si10–I11": 2.57, "Si10–I12": 2.49, "Si10–I13": 2.46}, "bader_charge_e": -0.12, "bader_charges_e": {"C1": 0.26, "N5": -1.41, "C6": 0.26, "Si10": 1.64, "I11": -0.29, "I12": -0.4, "I13": -0.37}, "work_function_eV": {"clean": 4.98, "with_it": 4.26}, "d_band_centre_of_the_bonded_atoms_when_clean_eV": 0.64, "largest_move_of_a_slab_atom_Å": 0.45, "wavenumbers_cm-1": "22 26 30 39 47 54 62 86 98 109 159 182 197 242 259 290 339 378 404 430 576 865 992 1068 1087 1128 1199 1380 1404 1416 1427 1434 1446 2920 2924 2989 2989 3025 3034", "poses_and_their_eV_above_it_on_the_structures_mesh": [["I to 1 Nb", 0.0], ["N to 1 Si; I to 1 Nb and 1 Si", 0.0], ["I to 1 Nb", 0.08], ["I to 1 Nb (×2)", 0.13]], "structure_Å": "C1 0.00 0.00 2.43; H2 0.30 -0.81 1.76; H3 0.20 -0.30 3.47; H4 0.59 0.89 2.19; N5 -1.45 0.26 2.24; C6 -2.21 -0.99 2.54; H7 -1.84 -1.79 1.89; H8 -3.28 -0.84 2.36; H9 -2.05 -1.28 3.59; Si10 -2.06 1.67 3.22; I11 -4.39 2.06 2.20; I12 -2.12 0.99 5.62; I13 -0.63 3.60 2.73; Si(s) -1.83 0.77 0.02; Nb(s) -3.79 2.37 -0.66; Si(s) -6.19 1.18 -0.12"}, "run_times": ["a search for a fragment's poses with the learned potential PET-MAD (100 atoms): 952 s on 16 vCPUs (AMD EPYC).", "relaxations with a learned potential, and not DFT (100 atoms): 28 s on one shared H100.", "rev-vdW-DF2 relaxation of a slab, 6 runs (87 to 100 atoms): 33 to 622 s each on 16 vCPUs (AMD EPYC, Intel Xeon).", "rev-vdW-DF2 single point on a slab, with a search for lower electronic states, 4 runs (87 to 100 atoms): 26 to 355 s each on 16 vCPUs (AMD EPYC).", "r²SCAN+rVV10 single point on a slab, with a search for lower electronic states, 2 runs (87 to 100 atoms): 167 to 183 s each on 16 vCPUs (AMD EPYC).", "optB88-vdW single point on a slab, with a search for lower electronic states, 2 runs (87 to 100 atoms): 63 to 83 s each on 16 vCPUs (AMD EPYC).", "RPBE single point on a slab, with a search for lower electronic states, 2 runs (87 to 100 atoms): 48 to 49 s each on 16 vCPUs (AMD EPYC).", "rev-vdW-DF2 force constants of an adsorbate by finite differences in the DFT code, 3 runs (100 atoms): 436 to 1,903 s each on 16 vCPUs (AMD EPYC, Intel Xeon)."]}